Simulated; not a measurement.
{"formula": "Th7Rh3", "space_group": "P6_3mc", "property": "relaxed structure and ground state", "method": {"name": "B3LYP", "program": "dft", "in_general": "The crystal is relaxed with density functional theory in a plane-wave PAW code, using B3LYP, a hybrid functional that was fitted to molecules, with a fifth of exact exchange, with spin. DFT starts from a learned potential's guess (PET-MAD or PET-OMat) where that lies near the starting structure, and from the starting structure too where the guess goes far. A few collinear magnetic orders are tried wherever a moment survives, and the relaxation keeps the starting symmetry unless such an order lowers it. All this is at 0 K, for perfectly ordered crystals, without zero-point energy, spin–orbit coupling, a Hubbard U or long-range dispersion forces. Here r²SCAN relaxes each crystal first and searches its magnetic orders. B3LYP then relaxes it again on a coarser k-mesh, and its energy is corrected to the usual mesh by the change that r²SCAN shows between the two. In HSE06, where we tested it, that leaves an error of about 2 meV per atom in an insulator, and up to 20 in a metal. Where both functionals give a crystal no moments and a gap of over 0.15 eV, and r²SCAN shows that the coarser mesh displaces its structure, that is corrected in the same way."}, "notes": ["Thorium has no stable isotope, so this crystal is radioactive.", "B3LYP began from r²SCAN's result, and ran on a coarser k-mesh. Its energy is corrected to the usual mesh by the change that r²SCAN shows between the two, which in a metal leaves it uncertain by 5 to 20 meV per atom."], "values": {"volume_Å3_per_atom": 28.81, "density_g_per_cm3": 11.14, "formation_energy_eV_per_atom": -0.801, "band_gap_eV": 0.0, "magnetic_order": "none"}, "structure": {"cell": {"a": 10.162, "c": 6.442}, "sites": [["Th", "2b", "1/3", "2/3", 0], ["Th", "6c", 0.1277, 0.8723, 0.1462], ["Th", "6c", 0.4583, 0.5417, 0.4633], ["Rh", "6c", 0.1838, 0.8162, 0.7087]], "relaxed_in": "B3LYP", "starting_structure": "a measured one from the Crystallography Open Database", "before_relaxation": {"space_group": "P6_3mc", "cell": {"a": 10.028, "c": 6.293}, "sites": [["Th", "2b", "1/3", "2/3", 0], ["Th", "6c", 0.126, 0.874, 0.19], ["Th", "6c", 0.456, 0.544, 0.47], ["Rh", "6c", 0.185, 0.815, 0.75]]}}, "measured": ["Measured at an unlisted temperature: a = 10.028 Å and c = 6.293 Å (Ferro and Rambaldi, Acta Crystallographica 14, 1094, 1961; COD 2310902). The relaxed volume is 5.1% larger. In the measured cell, the relaxed fractional coordinates put every atom within 0.18 Å of its measured place. One Th atom's 3 nearest Rh in the measured crystal lie at a mean of 3.02 Å, and in the relaxed one the same atoms lie at a mean of 3.23 Å. Either the calculation or the measurement may be at fault, since published coordinates are often much less sure than the cell."], "notes_on_the_results": {"notes": ["Relaxed Th₇Rh₃: space group P6_3mc, 20 atoms in the primitive cell, 28.81 Å³ per atom, 11.14 g/cm³", "Neighbours: Th1 has 3 Rh at 3.23 Å and 9 Th (3 at 3.68, 3 at 3.71 and 3 at 3.74 Å). Th2 has 4 Rh (2 at 2.90, 1 at 2.99 and 1 at 3.76 Å) and 11 Th at 3.74 to 3.93 Å. Th3 has 4 Rh (2 at 2.91 and 2 at 3.66 Å, the nearest two 103° apart) and 10 Th at 3.54 to 3.83 Å. Rh has 9 Th (6 at 2.90 to 3.23 and 3 at 3.66 to 3.76 Å).", "Formation energy: −0.801 eV per atom, from fcc Th (space group Fm-3m) and fcc Rh (space group Fm-3m).", "Magnetism: no moments. No lower state with moments came from a search in r²SCAN, or from a start with high spins in B3LYP.", "r²SCAN had relaxed the crystal to 27.29 Å³ per atom.", "Band gap (B3LYP): none, so it is a metal."]}, "run_times": {"this_calculation": ["r²SCAN single point, 3 runs (20 atoms): from 16 s (16 k-points) to 2.5 min (36 k-points, spin-polarised) on 4 vCPUs (AMD EPYC), summing to 3.3 min.", "r²SCAN single point, 11 runs (20 atoms): from 22 s (200 k-points) to 2.0 min (96 k-points, spin-polarised, light settings) on 16 vCPUs, summing to 12 min.", "r²SCAN relaxation (20 atoms, 96 k-points, 7 steps): 51 s on 16 vCPUs (AMD EPYC).", "B3LYP single point, 3 runs (20 atoms, 16 k-points): from 3.4 min to 11 min (spin-polarised) on 16 vCPUs (AMD EPYC), summing to 23 min.", "B3LYP relaxation (20 atoms, 16 k-points, 7 steps): 24 min on 16 vCPUs (Intel Xeon).", "Together these used 16 vCPU-hours."]}}